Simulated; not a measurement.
{"formula": "Ba2AlNbO6", "space_group": "Fm-3m", "property": "point defect", "of": {"defect": "Tm on Ba's site"}, "method": {"name": "r²SCAN supercell at one k-point, searched from several starting structures in PBEsol, corrected for its size, and set against HSE06's band edges, with the 4f electrons of Tm held in the core, as many as Tm³⁺ has", "program": "VASP 6.6.1, with our DFT code for the band edges and the permittivity, and pydefect 0.10.1 for the correction", "known_error": "This sort of defect wasn't checked systematically, but donors' levels deeper than 0.1 eV were 0.4 eV from measured ones on average, and anion vacancies' 0.6 eV; any level at which the 4f shell of Tm gains or loses an electron is missing, and so is any charge that needs one; formation energies were 0.5 eV off for Schottky and Frenkel pairs, nearly all in halides, and a like calculation of neutral oxygen vacancies was 0.8 eV off."}, "notes": ["Charges from +1 to −1 were calculated, in a supercell of 60 atoms whose images lie 9.8 Å apart. There, at one mean-value k-point, away from Γ, VASP relaxed ten defect structures with PBEsol, and then, with r²SCAN, the best at each charge that the defect held. A relaxation stops, often at its first step in the second functional, once it is predicted to gain under 4 meV more in the first or 8 meV in the second, and that gain is counted. One that runs out of steps may have up to 50 meV left. The size correction (after Kumagai and Oba) uses a static permittivity of 28.", "Only the nearest neighbours are listed, so longer bonds may be left out. In such a compound of Nb, HSE06's gap may be too wide as well as too narrow, and the levels' depths err with it. The edges' error also passes into the formation energies of charged states, and of those with a shallow or localised carrier.", "The remaining notes are on the crystal's structure and ground state.", "In a wide-gap oxide of Ti, V, Nb, Ta, Mo or W, the gap in r²SCAN is typically 0 to 15% below the measured edge of absorption, by our tests."], "caution": "Some of these results are doubtful; see the notes after them.", "structure": {"cell": {"a": 7.976}, "sites": [["Ba", "8c", 0.25, 0.25, 0.25], ["Al", "4a", 0, 0, 0], ["Nb", "4b", 0.5, 0.5, 0.5], ["O", "24e", 0.2476, 0, 0]], "relaxed_in": "r²SCAN", "starting_structure": "a calculated one from the Alexandria database"}, "values": {"host_band_gap_eV": 4.49, "stable_charges": [1, 0], "further_charges_may_be_stable": true, "transition_levels": [{"charges": "+1/0", "above_valence_band_eV": 3.81, "below_conduction_band_eV": 0.68, "kind": "electron localised at the defect"}], "formation_energy_with_fermi_level_at_valence_band_top_eV": {"+1": -0.88, "0": 2.93}, "formation_energy_with_fermi_level_in_mid_gap_eV": 1.36, "growth_for_these_energies": {"favours_the_defect": "most", "chemical_potentials_from_elements_at_0_K_eV": {"Tm": -4.22, "Ba": -1.46}, "in_equilibrium_with": ["the phases into which the crystal would decompose, in its place", "solid BaAl₂O₄ from the Materials Project", "solid Ba₅Nb₄O₁₅ from the Materials Project", "solid Ba₄AlNbO₈ (structure by analogy)", "solid Ba₂TmNbO₆ from the Materials Project", "solid Ba₇Nb₆O₂₁ (structure by analogy)"]}, "unpaired_electrons_outside_4f_shells": {"+1": 0, "0": 1}, "capture_of_a_carrier": {"charge_before": 0, "captures": "hole", "zero_phonon_line_eV": 3.81, "relaxation_energy_eV": 0.94, "mean_phonon_energy_meV": 78, "huang_rhys_factor": 12.1, "classical_barrier_to_nonradiative_capture_eV": 2.2, "emission_peak_if_radiative_eV": 2.87, "emission_width_at_300_K_eV": 0.67}}, "ground_state": {"method": "r²SCAN", "program": "our DFT code", "energy_above_hull_meV_per_atom": 10, "magnetic_order": "none"}, "notes_on_the_results": {"notes": ["Aligned by the mean electrostatic potential, HSE06's valence-band top lies 0.78 eV below r²SCAN's, and its conduction-band bottom 0.31 eV above r²SCAN's, whose gap is 3.40 eV with the supercell's settings. Unless it is said below, a deep level stays put while those edges move, so its depth changes by that edge's shift.", "At the level (+1/0) the electron is localised on a single Nb (one with 6 O neighbours). Its energy is taken from the orbital that it fills, in the distorted cell with that orbital empty, since r²SCAN would spread it out, and moves with the conduction-band bottom from r²SCAN to HSE06. It isn't known whether the defect can turn negative, since no starting structure put a second electron into the first one's distortion.", "At a charge of +1, it has 8 O at 2.30 to 2.77 Å, where Ba had 12 O at 2.82 Å (of which 4 O are now 3.22 Å away), and lies 0.5 Å off the site. At a charge of 0 the defect has the localised electron. 74% of its orbital is on one Nb. The Nb's 6 bonds to O, of 1.98 to 2.08 Å, lengthen by between 0.00 and 0.09 Å.", "These energies put the crystal 10 meV per atom above its competing phases of other formulas, which is within the functional's error, so it is taken as level with them, which narrows the chemical potentials' range or fixes them.", "At a charge of 0 the defect can capture a hole from the valence-band top, which frees 3.81 eV. The atoms then move, by 1.6 amu^½ Å in mass-weighted distance, and give 0.94 eV to phonons, so the emission peaks at 2.87 eV. Of that relaxation, 0.43 eV is the correction for the cell's size, mostly for the ions' polarisation beyond it. The motion and its forces are only those within the cell. By the forces that set off that motion, the phonons' mean energy is 78 meV, and so the Huang–Rhys factor is 12. That makes the band 0.64 eV wide at half its height in the cold, and 0.67 eV at 300 K. The two states' parabolas cross 2.2 eV up, which is the classical barrier to capture without light. Any error in HSE06's gap passes into these energies. Stiff modes rule the phonons' mean energy, so the Huang–Rhys factor is a lower bound. This isn't the light of a transition within Tm's own d or f shells, which wasn't calculated. The hole is taken from its band's edge, though by this method it first traps itself in this crystal, by 0.30 eV, which would lower the zero-phonon line by as much. In our tests in GaN, this method's emission peaks were 0.15 to 0.9 eV too low.", "The 4f electrons of Tm are held in the core, so any band edge, level or trapping that they would bring is left out. At a charge of −1 the extra electrons spread widely from each of the search's usual starting structures that settled in PBEsol, whose conduction band lies too low. So three distorted starting structures were relaxed again at a k-point where that band lies 0.05 eV higher. None gave a settled structure with those electrons localised in the gap. A DX centre isn't ruled out.", "By this method an electron also traps itself in the perfect crystal, by 0.45 eV, so no more than the rest of its depth binds it to the defect.", "O₂ is taken as no richer than at 1000 K and 1 bar, and all else is at 0 K. With the Fermi level less than 0.88 eV above the valence-band top its energy is below zero, so it would form until it had pushed the Fermi level back."]}, "run_times": {"this_property": ["Our DFT code, r²SCAN single point (10 atoms, 4×4×4 k-mesh): 4 s on 4 vCPUs (AMD EPYC).", "Our DFT code, HSE06 single point (10 atoms, 4×4×4 k-mesh): 10 s on 16 vCPUs (AMD EPYC).", "Our DFT code, r²SCAN single point with band energies (10 atoms, 5×5×5 k-mesh, bands at 4 k-points): 6 s on 4 vCPUs (AMD EPYC).", "Our DFT code, r²SCAN DFPT Γ-point phonons, permittivity and Born charges with their ground state (10 atoms, 4×4×4 k-mesh, further k-points of its own for the field's response): 22 s on 4 vCPUs (AMD EPYC).", "pydefect, finite-size charge corrections, 19 runs: 2 to 3 s each on 4 vCPUs (AMD EPYC), summing to 41 s.", "Its runs, timed or not, include those on the perfect crystal, and any on an element, but not those behind its hull of competing phases."]}}